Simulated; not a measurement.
{"formula": "AlTaO4", "space_group": "C2/m", "property": "point defect", "of": {"defect": "F on O's site", "site": ["O", "4i", 0.1413, 0, 0.026]}, "method": {"name": "r²SCAN supercell at one k-point, searched from several starting structures in PBEsol, corrected for its size, and set against HSE06's band edges", "program": "VASP 6.6.1, with our DFT code for the band edges and the permittivity, and pydefect 0.10.1 for the correction", "known_error": "Twenty donors' levels were 0.15 eV from measured ones on average, but the seven deeper than 0.1 eV were 0.4 off and the worst 1.4; formation energies were 0.5 eV off for Schottky and Frenkel pairs, nearly all in halides, and a like calculation of neutral oxygen vacancies was 0.8 eV off."}, "notes": ["The remaining notes are on the crystal's structure and ground state.", "A real form can lie above another if it is made at high pressure or temperature. DFT can also misrank two forms, as r²SCAN puts rutile above anatase, and hcp Co above bcc.", "In a wide-gap oxide of Ti, V, Nb, Ta, Mo or W, the gap in r²SCAN is typically 0 to 15% below the measured edge of absorption, by our tests."], "caution": "Some of these results are doubtful; see the notes after them.", "structure": {"cell": {"a": 12.131, "b": 3.779, "c": 6.457, "beta": 107.69}, "sites": [["Al", "4i", 0.2009, 0, 0.3208], ["Ta", "4i", 0.1057, 0, 0.7334], ["O", "4i", 0.0576, 0, 0.3646], ["O", "4i", 0.1413, 0, 0.026], ["O", "4i", 0.2623, 0, 0.642], ["O", "4i", 0.3585, 0, 0.2974]], "relaxed_in": "r²SCAN", "starting_structure": "a measured one from the Crystallography Open Database"}, "values": {"host_band_gap_eV": 5.74, "stable_charges": [1, 0], "transition_levels": [{"charges": "+1/0", "above_valence_band_eV": 4.82, "below_conduction_band_eV": 0.93}], "formation_energy_with_fermi_level_at_valence_band_top_eV": {"+1": -3.6, "0": 1.21, "-1": 7.56}, "formation_energy_with_fermi_level_in_mid_gap_eV": -0.73, "growth_for_these_energies": {"favours_the_defect": "most", "chemical_potentials_from_elements_at_0_K_eV": {"F": -4.5, "O": -4.27}, "in_equilibrium_with": ["solid Ta₂O₅ (structure by analogy)", "solid AlF₃ from the Materials Project", "solid Al₂Ta₆O₁₁ from our own calculations"]}, "unpaired_electrons": {"+1": 0, "0": 1}, "capture_of_a_carrier": {"charge_before": 0, "captures": "hole", "zero_phonon_line_eV": 4.82, "relaxation_energy_eV": 0.66, "mean_phonon_energy_meV": 98, "huang_rhys_factor": 6.7, "classical_barrier_to_nonradiative_capture_eV": 6.55, "emission_peak_if_radiative_eV": 4.16, "emission_width_at_300_K_eV": 0.61}}, "ground_state": {"method": "r²SCAN", "program": "our DFT code", "energy_above_hull_meV_per_atom": 7, "magnetic_order": "none"}, "notes_on_the_results": {"notes": ["Charges from +1 to −1 were calculated, in a supercell of 96 atoms whose images lie 9.9 Å apart. There, at one mean-value k-point, away from Γ, VASP relaxed ten defect structures with PBEsol, and then, with r²SCAN, the best at each charge that the defect held. A relaxation stops, often at its first step in the second functional, once it is predicted to gain under 4 meV more in the first or 8 meV in the second, and that gain is counted. One that runs out of steps may have up to 50 meV left. The size correction (after Kumagai and Oba) uses a static permittivity of 9.0 to 13.3 by axis. Of three sites it is on the one that is lowest at a charge of +1, by 0.20 and 0.65 eV in PBEsol. Its other charges were started only there, and on another site its levels may differ. Of the four sites that O has, only three were calculated.", "Aligned by the mean electrostatic potential, HSE06's valence-band top lies 0.76 eV below r²SCAN's, and its conduction-band bottom 0.33 eV above r²SCAN's, whose gap is 4.65 eV with the supercell's settings. These values leave out spin–orbit coupling, which hardly changes the ground state's gap. Unless it is said below, a deep level stays put while those edges move, so its depth changes by that edge's shift.", "At a charge of +1, it has 1 Al at 1.89 Å and 1 Ta at 2.00 Å, where O had 1 Ta at 1.81 Å and 1 Al at 1.82 Å. At a charge of 0, with one unpaired electron and 61% of the atoms' spin on one Ta, it has 1 Al at 1.84 Å and 1 Ta at 2.05 Å, where O had 1 Ta at 1.81 Å and 1 Al at 1.82 Å.", "At a charge of 0 the defect can capture a hole from the valence-band top, which frees 4.82 eV. The atoms then move, by 0.8 amu^½ Å in mass-weighted distance, and give 0.66 eV to phonons, so the emission peaks at 4.16 eV. Of that relaxation, 0.30 eV is the correction for the cell's size, mostly for the ions' polarisation beyond it. The motion and its forces are only those within the cell. By the forces that set off that motion, the phonons' mean energy is 98 meV, and so the Huang–Rhys factor is 6.7. That makes the band 0.60 eV wide at half its height in the cold, and 0.61 eV at 300 K. The two states' parabolas cross 6.5 eV up, which is the classical barrier to capture without light. Any error in HSE06's gap passes into these energies. Stiff modes rule the phonons' mean energy, so the Huang–Rhys factor is a lower bound. The hole is taken from its band's edge, though by this method it first traps itself in this crystal, by 0.71 eV, which would lower the zero-phonon line by as much. In our tests in GaN, this method's emission peaks were 0.15 to 0.9 eV too low.", "At a charge of −1 the extra electrons spread widely from each of the search's usual starting structures that settled in PBEsol, whose conduction band lies too low. So four distorted starting structures were relaxed again at a k-point where that band lies 0.15 eV higher. None gave a settled structure with those electrons localised in the gap. A DX centre isn't ruled out.", "F₂ and O₂ are taken as no richer than at 1000 K and 1 bar, and all else is at 0 K. With the Fermi level less than 3.60 eV above the valence-band top its energy is below zero, so it would form until it had pushed the Fermi level back.", "At a charge of −1, where it isn't stable, the last carriers may be the band's own, which only so small a cell holds near the defect. Only the nearest neighbours are listed, so longer bonds may be left out. In such a compound of Ta, HSE06's gap may be too wide as well as too narrow, and the levels' depths err with it. The edges' error also passes into the formation energies of charged states, and of those with a shallow or localised carrier.", "The remaining notes are on the crystal's structure and ground state.", "The crystal lies 7 meV per atom above another structure of this formula, a measured one (COD 9004254) in space group Pbcn."]}, "run_times": {"this_property": ["Our DFT code, r²SCAN single point (12 atoms, 72 k-points): 5 s on 4 vCPUs (Intel Xeon Platinum 8375C).", "Our DFT code, HSE06 single point with band energies (12 atoms, 36 k-points, bands at 7 k-points): 35 s on 16 vCPUs (AMD EPYC).", "Our DFT code, r²SCAN single point with band energies (12 atoms, 128 k-points, bands at 4 k-points): 8 s on 4 vCPUs (AMD EPYC).", "Our DFT code, r²SCAN DFPT Γ-point phonons, permittivity and Born charges with their ground state (12 atoms, 72 k-points, further k-points of its own for the field's response): 15 s on 16 vCPUs (AMD EPYC).", "pydefect, finite-size charge corrections, 12 runs: 2 to 4 s each on 4 vCPUs (AMD EPYC), summing to 35 s.", "Its runs, timed or not, include those on the perfect crystal, and any on an element, but not those behind its hull of competing phases."]}}